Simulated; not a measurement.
{"formula": "Li2MnSnS4", "space_group": "Pc", "property": "effective masses", "method": {"name": "r²SCAN without spin–orbit coupling or phonons, as the bare bands' conductivity masses, averaged over each edge's carriers at 300 K", "program": "The DFT code and BoltzTraP2 26.3.1", "known_error": "We have no test on magnets or on bands as narrow as its holes', whose masses depend strongly on the functional, and whose real carriers often hop as small polarons."}, "notes": ["A carrier's mass is the harmonic mean over directions.", "The distance to the next band is the least at one k-point, among the states within 0.1 eV of the edge.", "The moments are held in their order, which a real crystal may have lost at 300 K. Another order, even of nearly the same energy, can halve or double a heavy mass.", "The remaining notes are on the crystal's structure and ground state.", "r²SCAN can choose the wrong magnetic order, or give one to a crystal that really has none."], "caution": "The crystal's structure or ground state is in some doubt; see the notes after the results.", "structure": {"cell": {"a": 6.451, "b": 6.847, "c": 10.274, "beta": 128.74}, "sites": [["Li", "2a", 0, 0.1607, 0], ["Li", "2a", 0.2514, 0.332, 0.7531], ["Mn", "2a", 0.7458, 0.3294, 0.2491], ["Sn", "2a", 0.4971, 0.1702, 0.5012], ["S", "2a", 0.1221, 0.1771, 0.4997], ["S", "2a", 0.3752, 0.3303, 0.2537], ["S", "2a", 0.6216, 0.1611, 1.0027], ["S", "2a", 0.8648, 0.3363, 0.7467]], "relaxed_in": "r²SCAN", "starting_structure": "a calculated one from the Materials Project"}, "values": {"electron_mass_mₑ": 1.7, "electron_masses_by_direction_mₑ": {"at 9° from the normal to the ab plane": 0.83, "at 9° from a": 3.4, "along b": 4.0}, "electron_density_of_states_mass_mₑ": 2.1, "effective_density_of_conduction_states_at_300_K_per_cm3": 7.5e+19, "distance_to_the_next_conduction_band_of_its_spin_eV": 0.07, "hole_mass_mₑ": 4.9, "hole_masses_by_direction_mₑ": {"at 18° from c": 3.2, "at 18° from the normal to the bc plane": 6.3, "along b": 7.0}, "hole_density_of_states_mass_mₑ": 3.5, "effective_density_of_valence_states_at_300_K_per_cm3": 1.7e+20, "distance_to_the_next_valence_band_of_its_spin_eV": 0.0}, "ground_state": {"method": "r²SCAN", "program": "dft", "energy_above_hull_meV_per_atom": 0, "magnetic_order": "antiferromagnetic"}, "notes_on_the_results": {"notes": ["The magnetic cell is twice as large as the crystal's primitive cell. That folds the bands, so the next band can be the same one, brought from another wavevector.", "The remaining notes are on the crystal's structure and ground state.", "Without a U, the gap in r²SCAN of a compound with moments on an open d shell can be several times too narrow."]}, "run_times": {"this_property": ["r²SCAN single point with band energies, 6 runs (32 atoms, 60 k-points, spin-polarised): from 45 s (bands at 5 k-points) to 12 min (bands at 320 k-points) on 16 vCPUs, summing to 28 min.", "BoltzTraP2, band interpolation and Boltzmann transport (32 atoms, 20 bands, 432 irreducible k-points): 13 s on 4 vCPUs (AMD EPYC).", "Together these used 7.6 vCPU-hours."]}}